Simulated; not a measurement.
{"subject": "A step of wet etching: the Ge–O bond of Ge(OH)₃–OSi(OH)₃, attacked in water by H₂O₂, keeping its O–O bond, with 3 further water molecules", "context": "The cluster is a free molecule that stands for one site of SiGe's oxide, with no lattice to hold it. The etchant is met in peroxide baths. Clusters and etchants are crossed systematically, so this needn't be a workable etch, and one step's rate isn't a film's etch rate.", "cluster_smiles": "O[Si](O)(O)[O:2][Ge:1]([OH])([OH])[OH]", "etchant_smiles": "[OH:3]O", "numbered_atoms": "1 is the centre, 2 leaves it, and 3 or an atom like it attacks. Protons on N, O, S and halogens are free to move, so the names are of the starting forms.", "total_charge": 0, "method": {"search": "A learned potential (OrbMol-v2), with a correction for the solvent that we fitted to DFT, searched at random for the complexes, intermediates and saddles, with protons passing directly or by way of the other molecules. It kept only paths on which the named etchant breaks the named bond, though a water may bind the centre too, and which leave the cluster's other bonds whole. So an attack by another of the molecules, on another bond or on a capping group may be faster. Most of that search ran on a quicker network that we taught to copy the potential, which then refined the lowest. All structures are closed shells, so no path by way of radicals, or of the solid's own electrons and holes, was searched.", "structures_and_vibrations": "B3LYP-D4 in PySCF, in a C-PCM continuum of water with SMD's radii (but at least 2 Å for metals), then converged the lowest candidates, followed each saddle downhill to both its ends by relaxations in short steps, and gave the vibrations, by differences of its forces. Its basis is def2-SVP on H to F, and def2-TZVP on heavier atoms without the main groups' f functions, with diffuse functions on N, chalcogens and halogens. Every structure, vibration and energy here is from DFT or beyond. ", "energies": "Final energies are single points by PySCF, in the def2-TZVPD basis with density fitting, in SMD's continuum of water at 25 °C, with SMD18's radii for Br and I and at least 2 Å for each metal. Elements past Kr have def2's scalar-relativistic core potentials, and there is no other relativity, no spin–orbit coupling and no counterpoise correction. The second continuum is C-PCM, with 1.2 times the van der Waals radii (1.32 Å for H, and at least 2.4 Å for metals) and no surface tensions. The values in a vacuum are on the same structures. There most ions with two or more negative charges don't bind their last electrons, which only the basis holds in. CCSD(T) is a composite estimate of its basis limit in a vacuum, with ωB97M-V's solvation energy added: Hartree–Fock in quadruple zeta, MP2's correlation extrapolated from triple and quadruple zeta (both by PySCF), and Psi4's DLPNO-CCSD(T) less its local MP2 in triple zeta, with its normal cut-offs, but for a tight one on pairs and looser ones on triples. The bases are jun-cc-pV(n+d)Z for H, B to F and Al to Cl, cc-pwCVnZ for the d block, and aug-cc-pwCVnZ less its highest diffuse shell for the heavier p block, with core potentials from Cu on. The d block's outer cores and the heavier p block's d shells are correlated, and other cores are frozen. On 14 small reactions of ours, the local approximation was 0.014 eV (0.6% of their mean size) from canonical CCSD(T) on average, and at most 0.04 eV (3%), and bound every complex a little too weakly.", "charges_and_bond_orders": "Charges, Wiberg's bond orders (both in intrinsic atomic orbitals) and frontier levels are ωB97M-V's in SMD. Atoms are numbered by their lines in that point's own structure, and angles are in degrees.", "free_energies": "A free energy adds to each method's energy the zero-point and thermal terms of a rigid rotor and harmonic oscillator, with Grimme's free-rotor entropy for soft modes, at 1 mol/L. Each state is the lowest arrangement that was found for it, with no symmetry number or entropy of conformers, so values are for one bond. Changes of conformer and of hydrogen bonds, the moves of protons away from an intermediate's centre or within the reactants' and products' complexes, and a metal's uptake of water are all taken to be fast.", "barriers_and_rates": "The barrier is the largest rise in free energy along the path, from the separate reactants, their complex, or any intermediate that is reached before that rise's top. B3LYP-D4, with estimated thermal terms, judges which minima off the path are so reached. But where such a minimum seemed deep enough to raise the barrier, and its way in lay within about 30 kJ/mol of that top, ωB97M-V at 25 °C settles it for all methods. Every method's barrier is along the path that is lowest by ωB97M-V, which needn't be its own lowest. Rates are Eyring's, with no tunnelling or recrossing. The continuum is that of pure water at 25 °C at every temperature, which is a rough stand-in for a hot or concentrated bath, and its own entropy is counted in the energy. Bringing molecules together costs a gas's entropy here, so a barrier from the separate reactants probably grows too fast with temperature, by roughly 15 kJ/mol in 100 K, and these rates give no reliable activation energy."}, "known_errors": "These calculations missed their check against measurements, in every method. On 31 measured rates of molecules in water, ωB97M-V's barriers are 13 kJ/mol (17%) off on average, which is over a hundredfold in rate. It orders 49 of 53 clearly different pairs of molecules' rates rightly, but its differences are about as far off as the measured ones are large. Against 19 etch rates of Si, Ge and their compounds, each taken as one site's barrier, it's 27 kJ/mol (30%) off, and orders only 16 of 21 clear pairs rightly, so it doesn't predict selectivities. Its 22 activation energies are 30 kJ/mol (51%) too low on average. No molecule tested an oxidation, fluoride's attack on Si, or any bond of Si or Ge but Si–O, and nothing tested HfO₂, ZrO₂, a low-k film or any III–V compound but AlN. In our own tests, three new searches in place of the one, with an earlier and less thorough way of following them up, moved 102 barriers by 4 kJ/mol (6%) on average, 13 of them by over 10, and by at most 26. Converging and vibrating the structures again in a triple-zeta basis on every atom moved 21 smaller cases' barriers by 1.2 kJ/mol (1.4%) on average, and by at most 4. The forces leave out the grid's response. Adding it, on a finer grid, moved 34 structures' free energies by 0.3 kJ/mol on average (0.4% of a typical barrier), and by at most 3.", "separate_reactants": {"about": "The zero of every level is the cluster alone at 1 mol/L, and the etchant together with its waters at 1 mol/L, each in the continuum.", "cluster": {"centre": "Ge6", "centre's_charge": 1.81, "centre's_neighbours": [{"atoms": "Ge6–O5", "group": "O(Si), which leaves", "length_ang": 1.778, "bond_order": 0.7, "charge": -0.99, "hydrogen_bonds_accepted": 0}, {"atoms": "Ge6–O7", "group": "OH", "length_ang": 1.766, "bond_order": 0.79, "charge": -0.86, "hydrogen_bonds_accepted": 0, "angle_from_the_leaving_atom": 111}, {"atoms": "Ge6–O8", "group": "OH", "length_ang": 1.774, "bond_order": 0.78, "charge": -0.88, "hydrogen_bonds_accepted": 0, "angle_from_the_leaving_atom": 108}, {"atoms": "Ge6–O9", "group": "OH", "length_ang": 1.766, "bond_order": 0.79, "charge": -0.86, "hydrogen_bonds_accepted": 0, "angle_from_the_leaving_atom": 111}], "highest_filled_eV": -11.468, "lowest_empty_eV": 0.37}, "etchant_with_its_waters": {"molecules": "H₂O₂ + 3 H₂O", "highest_filled_eV": -10.452}}, "mechanism": "associative: the centre takes a new group, and the bond breaks afterwards", "lowest_path_found": [{"point": "the reactants' complex", "molecules": "GeSiH₆O₇ + H₂O₂ + 3 H₂O", "free_energy_at_25_C_kJ_per_mol": {"ωB97M-V": 11.6, "PBE0-D3(BJ)": 4.9, "r²SCAN-D4": 1.9, "LC-ωPBE-D3(BJ)": 15.4, "ωB97M-V in C-PCM": 12.5}, "energy_without_thermal_terms_by_ωB97M-V_kJ_per_mol": -65.1, "centre": "Ge6", "centre's_charge": 1.8, "centre's_neighbours": [{"atoms": "Ge6–O5", "group": "O(Si), which leaves", "length_ang": 1.775, "bond_order": 0.71, "charge": -0.98, "hydrogen_bonds_accepted": 0}, {"atoms": "Ge6–O7", "group": "OH", "length_ang": 1.768, "bond_order": 0.79, "charge": -0.86, "hydrogen_bonds_accepted": 0, "angle_from_the_leaving_atom": 109}, {"atoms": "Ge6–O8", "group": "OH", "length_ang": 1.759, "bond_order": 0.81, "charge": -0.89, "hydrogen_bonds_accepted": 0, "angle_from_the_leaving_atom": 111}, {"atoms": "Ge6–O9", "group": "OH", "length_ang": 1.776, "bond_order": 0.75, "charge": -0.84, "hydrogen_bonds_accepted": 1, "angle_from_the_leaving_atom": 110}]}, {"point": "saddle 1", "what": "Between the two ends of its descents, Ge6–O10 forms and H23 moves from O10 to O12.", "unstable_mode_per_cm": "454i", "that_mode_mostly_changes": ["O12–H23", "O10–H23"], "free_energy_at_25_C_kJ_per_mol": {"ωB97M-V": 50.3, "PBE0-D3(BJ)": 46.7, "r²SCAN-D4": 31.7, "LC-ωPBE-D3(BJ)": 54.2, "ωB97M-V in C-PCM": 51.6}, "energy_without_thermal_terms_by_ωB97M-V_kJ_per_mol": -19.4, "centre": "Ge6", "centre's_charge": 1.74, "centre's_neighbours": [{"atoms": "Ge6–O5", "group": "O(Si), which leaves", "length_ang": 1.796, "bond_order": 0.65, "charge": -0.98, "hydrogen_bonds_accepted": 0}, {"atoms": "Ge6–O7", "group": "OH", "length_ang": 1.79, "bond_order": 0.76, "charge": -0.88, "hydrogen_bonds_accepted": 0, "angle_from_the_leaving_atom": 115}, {"atoms": "Ge6–O8", "group": "OH", "length_ang": 1.828, "bond_order": 0.68, "charge": -0.91, "hydrogen_bonds_accepted": 0, "angle_from_the_leaving_atom": 98}, {"atoms": "Ge6–O9", "group": "OH", "length_ang": 1.812, "bond_order": 0.7, "charge": -0.85, "hydrogen_bonds_accepted": 1, "angle_from_the_leaving_atom": 113}, {"atoms": "Ge6–O10", "group": "OH(O)", "length_ang": 2.094, "bond_order": 0.35, "charge": -0.43, "hydrogen_bonds_accepted": 0, "angle_from_the_leaving_atom": 91}], "other_changing_bonds": [{"atoms": "O10–H23", "length_ang": 1.2, "bond_order": 0.43}, {"atoms": "O12–H23", "length_ang": 1.214, "bond_order": 0.41}]}, {"point": "intermediate 1", "what": "an adduct", "molecules": "GeSiH₇O₉⁻ + H₃O⁺ + 2 H₂O", "free_energy_at_25_C_kJ_per_mol": {"ωB97M-V": 48.5, "PBE0-D3(BJ)": 44.9, "r²SCAN-D4": 28.2, "LC-ωPBE-D3(BJ)": 53.2, "ωB97M-V in C-PCM": 51.0}, "energy_without_thermal_terms_by_ωB97M-V_kJ_per_mol": -27.3, "centre": "Ge6", "centre's_charge": 1.73, "centre's_neighbours": [{"atoms": "Ge6–O5", "group": "O(Si), which leaves", "length_ang": 1.815, "bond_order": 0.63, "charge": -0.99, "hydrogen_bonds_accepted": 0}, {"atoms": "Ge6–O7", "group": "OH", "length_ang": 1.803, "bond_order": 0.74, "charge": -0.88, "hydrogen_bonds_accepted": 0, "angle_from_the_leaving_atom": 117}, {"atoms": "Ge6–O8", "group": "OH", "length_ang": 1.906, "bond_order": 0.54, "charge": -0.83, "hydrogen_bonds_accepted": 1, "angle_from_the_leaving_atom": 87}, {"atoms": "Ge6–O9", "group": "OH", "length_ang": 1.825, "bond_order": 0.68, "charge": -0.85, "hydrogen_bonds_accepted": 1, "angle_from_the_leaving_atom": 120}, {"atoms": "Ge6–O10", "group": "O(O)", "length_ang": 1.912, "bond_order": 0.55, "charge": -0.56, "hydrogen_bonds_accepted": 0, "angle_from_the_leaving_atom": 93}]}, {"point": "saddle 2", "what": "Between the two ends of its descents, H25 moves from O13 to O5.", "unstable_mode_per_cm": "443i", "that_mode_mostly_changes": ["O13–H25", "O5–H25"], "free_energy_at_25_C_kJ_per_mol": {"ωB97M-V": 49.4, "PBE0-D3(BJ)": 44.9, "r²SCAN-D4": 29.4, "LC-ωPBE-D3(BJ)": 53.4, "ωB97M-V in C-PCM": 43.4}, "energy_without_thermal_terms_by_ωB97M-V_kJ_per_mol": -14.9, "centre": "Ge6", "centre's_charge": 1.73, "centre's_neighbours": [{"atoms": "Ge6–O5", "group": "OH(Si), which leaves", "length_ang": 1.979, "bond_order": 0.43, "charge": -0.9, "hydrogen_bonds_accepted": 0}, {"atoms": "Ge6–O7", "group": "OH", "length_ang": 1.806, "bond_order": 0.71, "charge": -0.84, "hydrogen_bonds_accepted": 1, "angle_from_the_leaving_atom": 88}, {"atoms": "Ge6–O8", "group": "OH", "length_ang": 1.797, "bond_order": 0.74, "charge": -0.86, "hydrogen_bonds_accepted": 0, "angle_from_the_leaving_atom": 86}, {"atoms": "Ge6–O9", "group": "OH", "length_ang": 1.809, "bond_order": 0.7, "charge": -0.83, "hydrogen_bonds_accepted": 1, "angle_from_the_leaving_atom": 88}, {"atoms": "Ge6–O10", "group": "O(O)", "length_ang": 1.911, "bond_order": 0.56, "charge": -0.55, "hydrogen_bonds_accepted": 0, "angle_from_the_leaving_atom": 175}], "other_changing_bonds": [{"atoms": "O5–H25", "length_ang": 1.171, "bond_order": 0.45}, {"atoms": "O13–H25", "length_ang": 1.248, "bond_order": 0.38}]}, {"point": "intermediate 2", "what": "an adduct", "molecules": "GeSiH₈O₉ + 3 H₂O", "free_energy_at_25_C_kJ_per_mol": {"ωB97M-V": 45.4, "PBE0-D3(BJ)": 45.4, "r²SCAN-D4": 31.5, "LC-ωPBE-D3(BJ)": 51.0, "ωB97M-V in C-PCM": 40.1}, "energy_without_thermal_terms_by_ωB97M-V_kJ_per_mol": -20.6, "centre": "Ge6", "centre's_charge": 1.74, "centre's_neighbours": [{"atoms": "Ge6–O5", "group": "OH(Si), which leaves", "length_ang": 2.026, "bond_order": 0.37, "charge": -0.85, "hydrogen_bonds_accepted": 0}, {"atoms": "Ge6–O7", "group": "OH", "length_ang": 1.79, "bond_order": 0.75, "charge": -0.87, "hydrogen_bonds_accepted": 0, "angle_from_the_leaving_atom": 85}, {"atoms": "Ge6–O8", "group": "OH", "length_ang": 1.806, "bond_order": 0.7, "charge": -0.83, "hydrogen_bonds_accepted": 1, "angle_from_the_leaving_atom": 86}, {"atoms": "Ge6–O9", "group": "OH", "length_ang": 1.796, "bond_order": 0.73, "charge": -0.85, "hydrogen_bonds_accepted": 1, "angle_from_the_leaving_atom": 85}, {"atoms": "Ge6–O10", "group": "O(O)", "length_ang": 1.899, "bond_order": 0.57, "charge": -0.54, "hydrogen_bonds_accepted": 0, "angle_from_the_leaving_atom": 176}], "imaginary_modes_counted_as_real_per_cm": ["20i"]}, {"point": "saddle 3", "what": "Between the two ends of its descents, Ge6–O5 breaks.", "unstable_mode_per_cm": "63i", "that_mode_mostly_changes": ["O5–Ge6"], "free_energy_at_25_C_kJ_per_mol": {"ωB97M-V": 50.9, "PBE0-D3(BJ)": 53.6, "r²SCAN-D4": 42.0, "LC-ωPBE-D3(BJ)": 59.4, "ωB97M-V in C-PCM": 49.4}, "energy_without_thermal_terms_by_ωB97M-V_kJ_per_mol": -18.5, "centre": "Ge6", "centre's_charge": 1.75, "centre's_neighbours": [{"atoms": "Ge6–O5", "group": "OH(Si), which leaves", "length_ang": 2.333, "bond_order": 0.21, "charge": -0.87, "hydrogen_bonds_accepted": 0}, {"atoms": "Ge6–O7", "group": "OH", "length_ang": 1.776, "bond_order": 0.79, "charge": -0.86, "hydrogen_bonds_accepted": 0, "angle_from_the_leaving_atom": 81}, {"atoms": "Ge6–O8", "group": "OH", "length_ang": 1.78, "bond_order": 0.76, "charge": -0.84, "hydrogen_bonds_accepted": 1, "angle_from_the_leaving_atom": 82}, {"atoms": "Ge6–O9", "group": "OH", "length_ang": 1.799, "bond_order": 0.71, "charge": -0.82, "hydrogen_bonds_accepted": 2, "angle_from_the_leaving_atom": 80}, {"atoms": "Ge6–O11", "group": "O(O)", "length_ang": 1.848, "bond_order": 0.64, "charge": -0.54, "hydrogen_bonds_accepted": 0, "angle_from_the_leaving_atom": 174}]}, {"point": "the products' complex", "molecules": "GeH₄O₅ + SiH₄O₄ + 3 H₂O", "free_energy_at_25_C_kJ_per_mol": {"ωB97M-V": 38.0, "PBE0-D3(BJ)": 31.2, "r²SCAN-D4": 23.9, "LC-ωPBE-D3(BJ)": 44.0, "ωB97M-V in C-PCM": 39.4}, "energy_without_thermal_terms_by_ωB97M-V_kJ_per_mol": -37.5, "centre": "Ge6", "centre's_charge": 1.79, "centre's_neighbours": [{"atoms": "Ge6–O5", "group": "OH(Si), which leaves", "length_ang": 4.231, "bond_order": 0, "charge": -0.91, "hydrogen_bonds_accepted": 1}, {"atoms": "Ge6–O7", "group": "OH", "length_ang": 1.758, "bond_order": 0.82, "charge": -0.88, "hydrogen_bonds_accepted": 0}, {"atoms": "Ge6–O8", "group": "OH", "length_ang": 1.767, "bond_order": 0.79, "charge": -0.85, "hydrogen_bonds_accepted": 1}, {"atoms": "Ge6–O9", "group": "OH", "length_ang": 1.767, "bond_order": 0.81, "charge": -0.86, "hydrogen_bonds_accepted": 0}, {"atoms": "Ge6–O11", "group": "O(O)", "length_ang": 1.832, "bond_order": 0.65, "charge": -0.5, "hydrogen_bonds_accepted": 1}]}], "barrier": {"at_25_C_kJ_per_mol": {"ωB97M-V": 50.9, "PBE0-D3(BJ)": 53.6, "r²SCAN-D4": 42.0, "LC-ωPBE-D3(BJ)": 59.4, "ωB97M-V in C-PCM": 51.6}, "range_over_the_methods_kJ_per_mol": 17.4, "that_range_as_percent_of_ωB97M-V's_barrier": 34, "by_ωB97M-V_it_runs": "from the separate reactants to saddle 3", "its_parts_by_ωB97M-V_kJ_per_mol": {"energy_in_a_vacuum": -56.6, "the_continuum": 38.1, "zero_point_energy": 10.1, "thermal_enthalpy": -3.5, "minus_T_times_entropy": 62.8}, "the_same_rise_by_the_structures'_B3LYP-D4_kJ_per_mol": 43.3}, "rates": [{"celsius": 25, "barrier_by_ωB97M-V_kJ_per_mol": 50.9, "log10_of_the_rate_per_second_with_1_mol_per_L_of_etchant": {"ωB97M-V": 3.9, "PBE0-D3(BJ)": 3.4, "r²SCAN-D4": 5.4, "LC-ωPBE-D3(BJ)": 2.4, "ωB97M-V in C-PCM": 3.7}, "log10_of_the_dilute_rate_constant_from_the_separate_reactants_by_ωB97M-V_L_per_mol_s": 3.9}, {"celsius": 80, "barrier_by_ωB97M-V_kJ_per_mol": 63.3, "log10_of_the_rate_per_second_with_1_mol_per_L_of_etchant": {"ωB97M-V": 3.5, "PBE0-D3(BJ)": 3.2, "r²SCAN-D4": 4.9, "LC-ωPBE-D3(BJ)": 2.3, "ωB97M-V in C-PCM": 3.3}}], "net_reaction": {"about": "That bond's reaction with the neutral reagent, between separate molecules in the continuum with no explicit water, each at 1 mol/L but for water, which is pure. Against eight measured equilibria, ωB97M-V's net reactions are 28 kJ/mol (109%) too favourable for the four in which HF replaces a borate's OH, and 6 (47%) off on average for the rest.", "smiles": "OO + O[Si](O)(O)[O][Ge]([OH])([OH])[OH] >> O[O][Ge]([OH])([OH])[OH] + O[Si](O)(O)O", "free_energy_at_25_C_kJ_per_mol": {"ωB97M-V": 16.7, "PBE0-D3(BJ)": 17.9, "r²SCAN-D4": 13.1, "LC-ωPBE-D3(BJ)": 20.2, "CCSD(T)": 15.3, "ωB97M-V in C-PCM": 20.3}, "energy_without_thermal_terms_by_ωB97M-V_kJ_per_mol": 27.1}, "other_saddles_or_held_points": {"about": "These are the structures' own B3LYP-D4 energies, with no thermal terms, above the reactants' complex. None is on the paths above.", "list": [{"between": ["the products' complex", "intermediate 1"], "is_a_saddle": true, "energy_kJ_per_mol": 66.3, "changing_bonds_ang": ["O–Ge 2.00", "O–H 1.25", "O–H 1.17"]}]}, "starts_in_the_search": 10527, "series": ["Ge(OH)₃ bound to a bridge or a halogen, in which what changes is the group that leaves", "M(OH)₃–OSi(OH)₃, in which what changes is the element M", "Ge(OH)₃–OSi(OH)₃ with each etchant"], "structures_ang": {"the separate cluster": ["O -1.145 -2.128 1.413", "Si -1.057 -1.070 0.176", "O -1.790 -1.889 -1.027", "O -1.764 0.378 0.505", "O 0.479 -0.674 -0.190", "Ge 1.446 0.813 -0.302", "O 2.186 0.956 -1.899", "O 0.400 2.188 0.100", "O 2.875 0.705 0.730", "H -0.761 -1.883 2.269", "H -1.854 -1.479 -1.903", "H -2.700 0.430 0.749", "H 1.532 1.091 -2.604", "H -0.502 1.864 0.307", "H 2.654 0.698 1.676"], "the reactants' complex": ["O 1.055 1.935 2.887", "Si 1.084 1.272 1.394", "O -0.279 1.576 0.528", "O 2.348 1.877 0.567", "O 1.223 -0.335 1.651", "Ge 0.724 -1.830 0.836", "O 1.766 -3.157 1.366", "O -0.956 -2.212 1.193", "O 0.946 -1.675 -0.920", "O -0.137 1.130 -2.158", "O -0.818 -0.130 -2.300", "O -3.408 0.060 -1.367", "O -2.407 0.085 1.114", "O 2.512 0.416 -1.734", "H 1.030 2.900 2.974", "H -1.114 1.103 0.806", "H 2.548 1.440 -0.297", "H 1.664 -3.359 2.311", "H -1.528 -1.399 1.201", "H 1.704 -1.093 -1.175", "H -0.263 1.358 -1.196", "H -0.235 -0.767 -1.802", "H -2.511 -0.036 -1.765", "H -3.884 -0.747 -1.616", "H -3.039 0.317 1.811", "H -2.914 0.066 0.256", "H 3.203 0.457 -2.413", "H 1.686 0.750 -2.151"], "saddle 1": ["O -0.748 -1.915 0.762", "Si 0.221 -0.892 1.601", "O 0.369 -1.292 3.177", "O 1.711 -0.928 0.869", "O -0.439 0.564 1.558", "Ge -0.726 2.058 0.602", "O 0.516 3.335 0.778", "O -1.813 2.906 1.802", "O -1.949 1.832 -0.716", "O 0.479 1.337 -0.951", "O 1.893 1.366 -0.702", "O 0.048 -0.485 -2.474", "O -2.322 -0.866 -1.332", "O 1.744 -2.334 -1.572", "H -0.431 -2.804 0.540", "H 0.649 -2.186 3.422", "H 2.501 -0.984 1.431", "H 1.325 3.077 0.303", "H -2.616 2.393 1.981", "H -2.785 2.254 -0.460", "H -0.869 -0.765 -2.183", "H 2.025 0.567 -0.137", "H 0.276 0.432 -1.714", "H 0.670 -1.225 -2.210", "H -1.922 -1.299 -0.548", "H -2.314 0.091 -1.097", "H 2.601 -2.324 -2.025", "H 1.905 -1.912 -0.701"], "intermediate 1": ["O -1.284 1.765 -0.351", "Si 0.194 1.449 -0.991", "O 0.213 1.577 -2.628", "O 1.216 2.541 -0.304", "O 0.622 -0.048 -0.619", "Ge -0.029 -1.739 -0.724", "O 1.007 -2.970 -1.538", "O 0.778 -2.036 0.977", "O -1.661 -2.121 -0.003", "O -0.973 -1.385 -2.348", "O -0.094 -1.058 -3.454", "O -2.188 0.044 1.656", "O 0.148 -0.324 2.675", "O 1.566 1.848 2.405", "H -1.998 0.750 1.000", "H -0.096 2.384 -3.068", "H 2.079 2.702 -0.717", "H 1.660 -3.318 -0.911", "H 0.565 -2.913 1.330", "H -2.345 -2.148 -0.692", "H 1.527 2.161 1.473", "H 0.002 -0.082 -3.361", "H -2.151 -0.779 1.112", "H 0.470 -1.057 1.974", "H 0.714 0.511 2.558", "H -0.804 -0.103 2.360", "H -1.645 2.664 -0.388", "H 2.506 1.683 2.578"], "saddle 2": ["O -0.355 2.189 2.773", "Si -0.914 1.369 1.473", "O -1.246 2.452 0.306", "O -2.214 0.516 1.951", "O 0.219 0.289 0.917", "Ge 0.123 -1.638 0.475", "O -0.957 -1.838 1.909", "O 1.917 -1.612 0.567", "O -0.689 -1.170 -1.072", "O 0.179 -3.506 0.076", "O -1.103 -4.130 0.335", "O 1.719 2.069 -2.285", "O 2.320 1.162 0.098", "O -0.896 1.304 -2.108", "H 0.286 2.903 2.636", "H -1.216 2.118 -0.628", "H -2.013 -0.445 2.064", "H -1.375 -2.717 1.852", "H 2.281 -2.503 0.441", "H -0.829 -1.947 -1.637", "H -0.852 0.353 -1.823", "H -1.564 -4.053 -0.521", "H 2.152 1.524 -0.832", "H 0.754 1.854 -2.324", "H 1.226 0.743 0.530", "H 2.820 0.332 -0.010", "H -1.544 1.347 -2.827", "H 1.770 3.036 -2.336"], "intermediate 2": ["O -0.168 2.715 1.856", "Si -0.931 1.358 1.368", "O -1.867 1.731 0.101", "O -1.794 0.752 2.610", "O 0.221 0.237 0.908", "Ge 0.034 -1.735 0.481", "O 1.478 -1.935 1.521", "O 0.300 -1.258 -1.240", "O -1.632 -1.557 1.128", "O -0.063 -3.605 0.172", "O -1.389 -3.985 -0.275", "O 1.606 2.596 -1.868", "O 2.444 1.183 0.250", "O -0.660 1.072 -2.190", "H 0.361 2.696 2.668", "H -1.507 1.541 -0.807", "H -2.055 -0.176 2.446", "H 1.707 -2.874 1.610", "H 0.326 -2.041 -1.813", "H -2.144 -2.355 0.912", "H -0.338 0.165 -1.944", "H -1.319 -3.931 -1.245", "H 2.221 1.730 -0.556", "H 0.761 2.121 -2.059", "H 1.172 0.607 0.647", "H 3.040 0.484 -0.061", "H -1.145 0.977 -3.023", "H 1.340 3.488 -1.597"], "saddle 3": ["O 0.256 2.456 -1.945", "Si -0.692 2.318 -0.634", "O -2.133 1.596 -0.880", "O -0.934 3.857 -0.144", "O 0.078 1.389 0.507", "Ge 0.032 -0.908 0.909", "O -0.351 -0.340 2.548", "O -1.246 -0.857 -0.328", "O 1.716 -0.738 0.300", "O -1.029 -3.226 1.874", "O 0.183 -2.716 1.261", "O 2.577 1.788 1.228", "O -2.354 -3.367 -0.529", "O 1.954 0.405 -2.232", "H 0.906 1.717 -2.109", "H -2.071 0.618 -0.753", "H -1.593 4.025 0.546", "H -0.511 0.618 2.541", "H -1.656 -1.745 -0.473", "H 2.200 -1.578 0.379", "H -1.575 -3.456 1.083", "H 0.994 1.689 0.790", "H 2.702 0.861 0.942", "H 3.100 2.318 0.607", "H -2.035 -3.958 -1.230", "H -3.322 -3.423 -0.565", "H 2.874 0.689 -2.345", "H 1.927 -0.031 -1.349"], "the products' complex": ["O -0.694 1.327 1.382", "Si 0.550 0.559 2.137", "O 0.360 0.582 3.760", "O 1.936 1.326 1.752", "O 0.577 -1.031 1.748", "Ge -1.419 -0.043 -1.849", "O -0.443 -1.428 -2.317", "O -2.259 -0.153 -0.299", "O -2.677 0.287 -3.045", "O -0.804 2.504 -1.108", "O -0.232 1.350 -1.764", "O 1.697 -1.575 -0.637", "O -1.758 -2.367 1.070", "O 2.347 1.046 -0.922", "H -1.382 0.769 0.944", "H 0.060 1.399 4.185", "H 2.179 1.337 0.792", "H 1.470 1.244 -1.330", "H -2.146 -1.045 0.152", "H -2.320 0.437 -3.937", "H -0.639 2.298 -0.153", "H 0.346 -1.547 -1.722", "H 2.359 -2.276 -0.735", "H 1.033 -1.294 0.903", "H -0.942 -1.986 1.468", "H -2.368 -2.502 1.812", "H 2.157 -0.721 -0.827", "H 3.013 1.503 -1.458"]}, "run_times": ["search by a learned potential (OrbMol-v2) plus a model of solvation (28 atoms): 800 s on 32 vCPUs (AMD EPYC).", "convergence of saddles, with the descents to their ends, by B3LYP-D4 in C-PCM water, in PySCF, 4 runs (28 atoms): 736 to 963 s each on 16 vCPUs (AMD EPYC, Intel Xeon).", "relaxation of the lowest candidates by B3LYP-D4 in C-PCM water, in PySCF, 4 runs (28 atoms): 505 to 561 s each on 16 vCPUs (AMD EPYC, Intel Xeon).", "vibrations by B3LYP-D4 in C-PCM water, in PySCF, 7 runs (28 atoms): 767 to 993 s each on 32 vCPUs (AMD EPYC, Intel Xeon).", "search by a learned potential (OrbMol-v2) plus a model of solvation, 2 runs (13 to 15 atoms): 121 to 124 s each on 16 vCPUs (AMD EPYC).", "relaxation of the lowest candidates by B3LYP-D4 in C-PCM water, in PySCF (15 atoms): 271 s on 8 vCPUs (AMD EPYC).", "vibrations by B3LYP-D4 in C-PCM water, in PySCF (15 atoms): 193 s on 16 vCPUs (AMD EPYC).", "relaxation of the lowest candidates by B3LYP-D4 in C-PCM water, in PySCF, 4 runs (4 to 13 atoms): 19 to 130 s each on 4 vCPUs (AMD EPYC).", "vibrations by B3LYP-D4 in C-PCM water, in PySCF, 4 runs (4 to 13 atoms): 13 to 184 s each on 4 vCPUs (AMD EPYC, Intel Xeon).", "search by a learned potential (OrbMol-v2) plus a model of solvation, 3 runs (4 to 10 atoms): 60 to 208 s each on 4 vCPUs (AMD EPYC).", "def2-TZVPD single points in PySCF, in four functionals in SMD water, and in ωB97M-V also in C-PCM and a vacuum, 7 runs (28 atoms): 607 to 1,012 s each on 8 vCPUs (AMD EPYC, Intel Xeon).", "def2-TZVPD single points in PySCF, in four functionals in SMD water, and in ωB97M-V also in C-PCM and a vacuum, 5 runs (4 to 15 atoms): 22 to 352 s each on 4 vCPUs (AMD EPYC, Intel Xeon)."]}